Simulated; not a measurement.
{"formula": "V5NiRu6", "space_group": "Immm", "property": "Mössbauer parameters", "of": {"nucleus": "99Ru"}, "method": {"name": "r²SCAN", "program": "dft", "known_error": "In our tests its isomer shifts missed 11 measured ones by 0.06 mm/s on average, of a range of 1.9."}, "notes": ["The parameters are for atoms at rest. Velocities are for the γ ray of 89.4 keV. The coupling is eQVzz, for the excited level's tabulated quadrupole moment Q of +231 mb (Stone, IAEA, INDC(NDS)-0833, 2021). A site's number counts its element's sites in the structure's order.", "The hyperfine field rests on the calculated magnetic order, leaves out its orbital and dipolar parts, which can be as large, and isn't given as a value. In our tests on two oxides, with parallel spins, it was 0.9 and 2.9 times the measured one.", "The isomer shift is against Ru metal, from the density at the nucleus by a straight line that is fitted to the measured shifts of 11 sites. Four of those are complex ions, which we calculated in salts of our own choice. We haven't compared this nucleus's calculated couplings with measured ones.", "The gradients are those of the magnetic state, whose order, uneven filling of the orbitals or slight distortion can give a site a gradient or an asymmetry that the structure's symmetry forbids.", "Where the asymmetry is near 1, the signs and Vzz's axis say little."], "caution": "The crystal's structure or ground state is in some doubt; see the notes after the results.", "structure": {"cell": {"a": 4.201, "b": 5.996, "c": 12.545}, "sites": [["V", "2a", 0, 0, 0], ["V", "4i", 0, 0, 0.3451], ["V", "4j", 0.5, 0, 0.1692], ["Ni", "2d", 0.5, 0, 0.5], ["Ru", "4h", 0, 0.2595, 0.5], ["Ru", "8l", 0, 0.2448, 0.1699]], "relaxed_in": "r²SCAN", "starting_structure": "a calculated one from the Alexandria database"}, "values": {"sites": {"Ru1": {"isomer_shift_mm_per_s": 0.04, "quadrupole_coupling_mm_per_s": 0.32, "Vzz_1e21_V_per_m2": 4.16, "asymmetry": 0.45, "Vzz_axis": "along c", "contact_hyperfine_field_T": null}, "Ru2": {"isomer_shift_mm_per_s": 0.04, "quadrupole_coupling_mm_per_s": -0.18, "Vzz_1e21_V_per_m2": -2.28, "asymmetry": 0.91, "Vzz_axis": "along its bonds to Ni and V", "contact_hyperfine_field_T": null}}, "mean_isomer_shift_mm_per_s": 0.04}, "ground_state": {"method": "r²SCAN", "program": "dft", "energy_above_hull_meV_per_atom": 30, "magnetic_order": "ferrimagnetic"}, "notes_on_the_results": {"notes": ["At Ru1 the calculation gives a contact hyperfine field of size 4.4 T.", "At Ru2 the calculation gives a contact hyperfine field of size 0.2 T.", "By Löwdin's projections, Ru1's d orbitals hold 7.36 electrons, and dxy + dx²−y² − (dxz + dyz)/2 − dz² is +0.06, with z along the axis of Vzz; Ru2's d orbitals hold 7.34 electrons, and dxy + dx²−y² − (dxz + dyz)/2 − dz² is −0.04, with z along the axis of Vzz. These counts move charge from anions to cations, so they compare only between sites with like neighbours, and to about 0.03 electron. A positive imbalance makes Vzz more positive, but uneven p orbitals, which aren't counted, often outweigh it.", "The remaining notes are on the crystal's structure and ground state.", "DFT often gives a metal weak moments that the real one lacks, so this one's may not be real."]}, "run_times": {"this_property": ["r²SCAN single point with electric field gradients, 2 runs (12 atoms, spin-polarised): 39 s (540 k-points) and 75 s (1,125 k-points) on 16 vCPUs (AMD EPYC).", "r²SCAN single point (12 atoms, 540 k-points, spin-polarised): 47 s on 16 vCPUs (AMD EPYC).", "Together these used 43 vCPU-minutes."]}}